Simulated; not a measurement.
{"formula": "Ga3AlAs4", "space_group": "P-43m", "property": "a dopant's or impurity's charge states, levels and formation energy", "of": {"defect": "interstitial Ar"}, "series": ["Guests between the atoms in Ga3AlAs4 (P-43m)", "Ar between the atoms in different crystals"], "results": {"r²SCAN": {"method": {"name": "r²SCAN supercell at one k-point, searched from several starting structures in PBEsol, corrected for its size, and set against HSE06's band edges, with the energies of the states that are stable or nearly so from a larger supercell of 96 atoms at four k-points", "program": "VASP 6.6.1 for the supercells and the alignment of the band edges, and our DFT code for the host's permittivities, gap in HSE06 and competing phases, with our own scripts for the search, the relaxations and the size correction", "known_error": "As it's run here, against 10 measured levels of interstitials (all in Si or Ge), this method was 0.08 eV off on average, or 7% of the gap (18% at worst), where guessing mid-gap is 27% off. Any that it didn't find in the gap (2) count as at its edge. That passed our mark. The tests of the method as it's run here weren't blind: the calculation, and our rules for which values count, were refined after results on those cases had been seen, though nothing was fitted to them. Formation energies were checked only for 8 interstitial 3d metals in Si, and were 0.43 eV (16%) from measured ones on average, and mostly too low.", "formation_energies": "They are VASP's, all lowered by 0.02 eV, which is our DFT code's difference from it on single points at a charge of 0, each with its own elements. That is because VASP's PAW files here are lighter."}, "values": {"host_band_gap_in_HSE06_eV": 1.67, "stable_charges": [0], "transition_levels": [], "formation_energy_with_fermi_level_at_valence_band_top_eV": {"+1": 4.82, "0": 4.72}, "formation_energy_with_fermi_level_in_mid_gap_eV": 4.72, "growth_for_these_energies": {"favours_the_defect": "most", "chemical_potentials_from_elements_at_0_K_eV": {"Ar": 0.0}, "in_equilibrium_with": ["elemental Ar"]}}, "bader_charges": {"method": "Bader's partition of r²SCAN's density in our DFT code, on VASP's structures and spins, in units of e. They are usually much smaller than formal charges.", "by_the_cell's_charge": {"0": {"guest": -0.19, "nearest_neighbours": [{"element": "Ga", "count": 3, "mean_charge": 0.77, "in_the_perfect_crystal": 0.77}, {"element": "Al", "count": 1, "mean_charge": 2.05, "in_the_perfect_crystal": 2.1}, {"element": "As", "count": 6, "mean_charge": -1.07, "in_the_perfect_crystal": -1.1}]}}}, "second_code": {"method": "Our DFT code repeated the stable states in r²SCAN as single points on VASP's structures and spins, with its own PAW files and its own energies of the elements. It then searched each for a lower electronic state, with the spin free and the atoms held. The structures, the band edges, any change in a larger supercell and any hydrogen-like estimate are taken from the first calculation, so those aren't checked.", "formation_energy_from_the_elements_in_mid_gap": {"VASP_eV": 4.75, "dft_eV": 4.72, "difference_as_percent": -0.5}, "search_by_charge": {"0": "It found no state more than 0.05 eV lower."}}}, "HSE06": {"method": {"name": "HSE06 supercell at one k-point, with the atoms relaxed from where r²SCAN left them after a search in PBEsol, and corrected for its size, with r²SCAN's changes of energy in a larger supercell of 96 atoms at four k-points", "program": "Our DFT code, after the semilocal runs in VASP 6.6.1, with our own scripts for the search, the relaxations and the size correction", "known_error": "As it's run here, against 9 measured levels of interstitials (all in Si or Ge), this method was 0.13 eV off on average, or 12% of the gap (28% at worst), where guessing mid-gap is 26% off. Any that it didn't find in the gap (2) count as at its edge. That missed our pass mark, since it lacked over a fifth of the levels. It gave no value for 1 more. The tests of the method as it's run here weren't blind: the calculation, and our rules for which values count, were refined after results on those cases had been seen, though nothing was fitted to them."}, "values": {"host_band_gap_eV": 1.67, "stable_charges": [0], "transition_levels": []}}, "DD-RSH-CAM": {"method": {"name": "DD-RSH-CAM supercell at one k-point, with the atoms relaxed from where r²SCAN left them after a search in PBEsol, and corrected for its size, with r²SCAN's changes of energy in a larger supercell of 96 atoms at four k-points", "program": "Our DFT code, after the semilocal runs in VASP 6.6.1, with our own scripts for the search, the relaxations and the size correction", "known_error": "As it's run here, against 9 measured levels of interstitials (all in Si or Ge), this method was 0.23 eV off on average, or 20% of the gap (54% at worst), and mostly too high, where guessing mid-gap is 26% off. Any that it didn't find in the gap (2) count as at its edge. That missed our pass mark, since it lacked over a fifth of the levels. It gave no value for 1 more. The tests of the method as it's run here weren't blind: the calculation, and our rules for which values count, were refined after results on those cases had been seen, though nothing was fitted to them."}, "values": {"host_band_gap_eV": 1.89, "stable_charges": [0], "transition_levels": []}}}, "agreement": "The functionals r²SCAN, HSE06 and DD-RSH-CAM agree that this defect stays neutral, with no donor or acceptor level. These results aren't independent: the hybrids start from r²SCAN's structures and spins, or from each other's, and try no other charge, and r²SCAN takes HSE06's band edges.", "formation_energy_from_the_elements_in_mid_gap": {"about": "The guest comes from its element at 0 K, and any atom that it replaces returns to its own, so no compound limits their chemical potentials. The Fermi level is in the middle of HSE06's gap, and each method has its own lowest charge there. The elements have r²SCAN's structures and magnetic orders in each method, but for weak moments and moves worth under 0.05 eV, and any change that r²SCAN found in a larger supercell is added in each. Unless it's noted otherwise, the r²SCAN and rev-vdW-DF2 values are VASP's, shifted by our DFT code's difference from it on single points in r²SCAN. The HSE06 value comes from the same code and supercells as its levels, with no dispersion forces. The rev-vdW-DF2 value comes from single points in VASP on r²SCAN's structures and spins, at each charge within 0.5 eV of the lowest in r²SCAN. HSE06's and rev-vdW-DF2's formation energies haven't been checked against measurements.", "r²SCAN": {"program": "VASP, shifted towards our DFT code", "charge": 0, "energy_eV": 4.72}, "HSE06": {"program": "our DFT code", "charge": 0, "energy_eV": 4.81, "by_charge_with_fermi_level_at_valence_band_top_eV": {"0": 4.81}}, "rev-vdW-DF2": {"program": "VASP, shifted towards our DFT code", "charge": 0, "energy_eV": 4.35}, "agreement": {"on_the_sign": "they agree", "spread_eV": 0.46, "spread_as_percent_of_the_mean_size": 10}}, "explaining_quantities": {"about": "These are for the first supercell, and the charges that came out stable, except those whose energy is only an estimate. Each functional relaxes from the last one's structure, and stops once it's predicted to gain under 8 meV more (16 in r²SCAN, after its first step), so distances may be a few hundredths of an Å off its own minimum, or still the last one's. One k-point can split bonds that should be equal, by as much as 6% for a soft centre in a narrow gap, and so a splitting of that size doesn't show a real distortion. A guest's move off its site may be false too. Orbitals are Kohn–Sham ones at the supercell's one k-point, which misses the band edges, and count from that functional's own valence-band top with no correction for the cell's charge, so they aren't transition levels. The nearest atoms needn't all be bonded.", "host_band_edges_on_r²SCAN's_structure_with_the_mean_potentials_aligned": {"r²SCAN": {"valence_band_top_eV": 0.0, "conduction_band_bottom_eV": 1.28}, "HSE06": {"valence_band_top_eV": -0.18, "conduction_band_bottom_eV": 1.49}}, "host_static_permittivity_in_r²SCAN_principal_values": [12.6, 12.6, 12.6], "r²SCAN": {"moments_and_shares": "within VASP's atomic spheres", "by_charge": {"0": {"nearest_atoms_Å": {"Al": [2.54], "Ga": [2.65, 2.65, 2.66], "As": [2.92, 2.93, 2.94, 2.96, 2.96, 2.96]}, "largest_move_of_a_host_atom_Å": 0.19, "the_cell's_moment_μB": 0, "highest_filled_orbital": {"eV": -0.62, "percent_on_the_guest": 4}, "lowest_empty_orbital": {"eV": 1.86, "percent_on_the_guest": 0}}}}, "HSE06": {"moments_and_shares": "Hirshfeld's and Voronoi's, in our DFT code", "by_charge": {"0": {"nearest_atoms_Å": {"Al": [2.55], "Ga": [2.66, 2.66, 2.67], "As": [2.91, 2.91, 2.91, 2.93, 2.94, 2.94]}, "largest_move_of_a_host_atom_Å": 0.2, "the_cell's_moment_μB": 0, "highest_filled_orbital": {"eV": -0.66, "percent_on_the_guest": 2}, "lowest_empty_orbital": {"eV": 2.21, "percent_on_the_guest": 1}}}}, "DD-RSH-CAM": {"moments_and_shares": "Hirshfeld's and Voronoi's, in our DFT code", "by_charge": {"0": {"nearest_atoms_Å": {"Al": [2.55], "Ga": [2.66, 2.66, 2.67], "As": [2.91, 2.91, 2.91, 2.93, 2.93, 2.94]}, "largest_move_of_a_host_atom_Å": 0.2, "the_cell's_moment_μB": 0, "highest_filled_orbital": {"eV": -0.65, "percent_on_the_guest": 2}, "lowest_empty_orbital": {"eV": 2.25, "percent_on_the_guest": 1}}}}}, "structure": {"host": {"relaxed_in": "r²SCAN", "relaxed_by": "our DFT code", "cell": {"a": 5.671}, "sites": [["Ga", "3c", 0, 0.5, 0.5], ["Al", "1a", 0, 0, 0], ["As", "4e", 0.2498, 0.2498, 0.2498]], "starting_structure": "an ordered model of a disordered alloy, made by putting other elements into a structure from the Materials Project or the Crystallography Open Database and relaxing it with the learned potential PET-OMat"}, "defect_in_r²SCAN": {"supercell_vectors_Å": [[-5.671, -5.671, 5.671], [-5.671, 5.671, 5.671], [-5.671, 0.0, -11.342]], "the_16_nearest_atoms_from_the_guest_by_charge_Å": {"0": [["Al", 1.47, -1.48, -1.46], ["Ga", 1.51, 1.54, 1.55], ["Ga", -1.55, 1.54, -1.51], ["Ga", -1.55, -1.51, 1.54], ["As", -0.04, 0.01, -2.92], ["As", 2.93, 0.01, 0.04], ["As", -0.02, -2.94, 0.03], ["As", -0.03, 2.96, 0.03], ["As", -0.01, 0.01, 2.96], ["As", -2.96, 0.01, 0.01], ["Ga", 1.38, 1.43, -4.27], ["Ga", 4.29, 1.43, -1.36], ["Ga", -1.45, -4.27, -1.4], ["Ga", 1.41, -4.28, 1.45], ["Ga", -1.46, -1.41, -4.28], ["Ga", 4.28, -1.4, 1.47]]}}}, "notes": {"on all the methods": ["Charges from +2 to −2 were calculated, in a supercell of 48 atoms whose images lie 9.8 Å apart. There, at one mean-value k-point, away from Γ, VASP relaxed 58 defect structures with PBEsol, and then, with r²SCAN, the best at each charge that the defect held. A relaxation stops, often at its first step in the second functional, once it is predicted to gain under 4 meV more in the first or 8 meV in the second (16 after its first step), and that gain is counted. One that runs out of steps may have up to 50 meV left. The size correction (after Kumagai and Oba) uses a static permittivity of 12.6. Of the structures in PBEsol, 36 began from random places, at charges of +1 and 0. An earlier best structure at each such charge was also relaxed further in PBEsol, towards a tolerance of 0.2 meV. Where PBEsol left other forms near the best there, the lowest few were relaxed in r²SCAN too. That stage, with its finds carried to nearby charges, lowered the first supercell's own state by 0.53 eV at +1.", "Only its likeliest places and some random ones were calculated, so a lower one may have been missed.", "A guest that takes a host atom's site, and leaves that atom between the others, can count as this defect too, but the search often misses such forms. The values aren't compared with those of the two as separate defects, which may cost less.", "Only the nearest neighbours are listed, so longer bonds may be left out.", "Every value leaves out spin–orbit coupling, which in r²SCAN narrows the host's gap by 0.10 eV (8%).", "The host was relaxed with its symmetry kept. On a coarser k-mesh that both codes took, VASP's gap with the supercell's PAW files differs from our DFT code's in HSE06 by −0.017 eV (−1.0%), and in DD-RSH-CAM by −0.084 eV (−4.5%). The conduction-band bottom is set by our DFT code's gap, so depths below it from VASP's cells would change by as much against VASP's own.", "DD-RSH-CAM's share of exact exchange comes from the electronic permittivity in r²SCAN, and wasn't made self-consistent. Fitted to the screening in the random-phase approximation on r²SCAN's bands, its inverse range is 1.20 Å⁻¹.", "The search can still miss a lower structure. In 91 settled defects of a random sample, twelve further random starting structures at each charge that they held lowered the least energy at some Fermi level by over 0.1 eV in 11, in r²SCAN's first supercell. The median of those falls was 0.4 eV (17% of the gap), and the largest 1.9 eV. Counting unstable charges too, 27 of 424 states fell by over 0.1 eV. This record's search had one more round than was tested there, and how often that still misses a structure wasn't measured.", "To scale any error here, 0.1 eV is 6% of this crystal's gap in HSE06. The tests and other runs of ours that the methods' notes cite mostly used earlier builds of the programs."], "on r²SCAN": ["Aligned by the mean electrostatic potential, HSE06's valence-band top lies 0.18 eV below r²SCAN's, and its conduction-band bottom 0.21 eV above r²SCAN's, whose gap is 1.28 eV with the supercell's settings. Unless it is said below, a deep level stays put while those edges move, so its depth changes by that edge's shift.", "With r²SCAN, VASP also relaxed the states that are stable or nearly so in a larger supercell, of 96 atoms whose images lie 13.9 Å apart, and corrected them likewise. That changed their energies by −0.05 eV at +1 and +0.01 eV at 0. In that cell they and the perfect crystal were last relaxed with four k-points in place of one, which by itself changed their energies by up to 0.08 eV. The results include those changes, while the structures are the first cell's. Any other charge takes the change of the nearest one that was repeated. Counting from the valence-band top, the first cell alone gave no level in the gap.", "The defect is neutral at every Fermi level, with no level in the gap. No positive state was found to be stable in the gap (though the crossing (+1/0) lies only 0.09 eV inside the valence band).", "At a charge of 0, it has 1 Al at 2.54 Å, 3 Ga at 2.66 Å and 6 As at 2.92 to 2.96 Å.", "The chemical potentials rest on energies at 0 K in r²SCAN, by our DFT code, of the elements, the host and any competing phases, each relaxed within its symmetry and searched for lower magnetic states in small cells. Those phases were picked from lists of known and predicted crystals by earlier calculations and learned potentials' estimates, so one may have been missed. Unmeasured cells that seem to be only the host with a little of the guest weren't counted."], "on HSE06": ["Our DFT code then relaxed the perfect cell and two of the defect's structures in HSE06, on the same lattice. The perfect cell's atoms hardly moved. The valence-band top and the gap of 1.67 eV are HSE06's by our DFT code for the crystal's own cell, whose atoms were relaxed likewise, but on a k-mesh and with its symmetry kept. That hardly changed the gap.", "At each structure's end our DFT code searched for a lower electronic state, with the net spin free. The atoms were held in that search, so it can miss a state that is lower only once they have moved. For the states that count it found none more than 0.03 eV lower.", "With r²SCAN, VASP also relaxed the states that are stable or nearly so in a larger supercell, of 96 atoms whose images lie 13.9 Å apart, and corrected them likewise. That changed their energies by −0.05 eV at +1 and +0.01 eV at 0. In that cell they and the perfect crystal were last relaxed with four k-points in place of one, which by itself changed their energies by up to 0.08 eV. HSE06 wasn't run in that cell, and its energies at those charges are given the same changes. Any other charge takes the change of the nearest one that was repeated.", "The defect is neutral at every Fermi level, with no level found in the gap. No positive state was found to be stable in the gap (though the crossing (+1/0) lies only 0.09 eV inside the valence band). No negative state was found to be stable in the gap.", "Counting from the valence-band top, the study from r²SCAN's energies, in the same gap, has no level in the gap.", "At a charge of 0, it has 1 Al at 2.55 Å, 3 Ga at 2.66 Å and 6 As at 2.91 to 2.94 Å.", "The defect's own relaxation in HSE06 gained 0.01 eV at +1 and 0.01 eV at 0."], "on DD-RSH-CAM": ["Our DFT code then relaxed the perfect cell and two of the defect's structures in DD-RSH-CAM, on the same lattice. The perfect cell's atoms moved by up to 0.01 Å, which gained 0.01 eV, and the defect's structures were given the same moves beforehand. The valence-band top and the gap of 1.89 eV are DD-RSH-CAM's by our DFT code for the crystal's own cell, whose atoms were relaxed likewise, but on a k-mesh and with its symmetry kept. That widened the gap by 0.01 eV. DD-RSH-CAM's share of exact exchange falls from 100% at short range to 9% at long range, which is the inverse of the crystal's electronic permittivity, and is half way between at 0.4 Å.", "At each structure's end our DFT code searched for a lower electronic state, with the net spin free. The atoms were held in that search, so it can miss a state that is lower only once they have moved. For the states that count it found none more than 0.03 eV lower.", "With r²SCAN, VASP also relaxed the states that are stable or nearly so in a larger supercell, of 96 atoms whose images lie 13.9 Å apart, and corrected them likewise. That changed their energies by −0.05 eV at +1 and +0.01 eV at 0. In that cell they and the perfect crystal were last relaxed with four k-points in place of one, which by itself changed their energies by up to 0.08 eV. DD-RSH-CAM wasn't run in that cell, and its energies at those charges are given the same changes. Any other charge takes the change of the nearest one that was repeated.", "The defect is neutral at every Fermi level, with no level found in the gap. No positive state was found to be stable in the gap (though the crossing (+1/0) lies only 0.11 eV inside the valence band). No negative state was found to be stable in the gap.", "Counting from the valence-band top, the study from r²SCAN's energies, in HSE06's gap of 1.7 eV, has no level in the gap.", "At a charge of 0, it has 1 Al at 2.55 Å, 3 Ga at 2.66 Å and 6 As at 2.91 to 2.94 Å.", "The defect's own relaxation in DD-RSH-CAM gained 0.01 eV at +1 and 0.01 eV at 0."]}, "run_times": ["HSE06 single point, with a search for lower states, in our DFT code (48 atoms): 146 s on 8 vCPUs (AMD EPYC).", "HSE06 relaxation, with a search for lower states, in our DFT code, 3 runs (48 to 49 atoms): 74 to 262 s each on 8 vCPUs (AMD EPYC, Intel Xeon).", "HSE06 band edges of the host in our DFT code, 2 runs (8 atoms): 8 to 12 s each on 16 vCPUs (AMD EPYC).", "HSE06 relaxation of the host's own cell in our DFT code (8 atoms): 14 s on 8 vCPUs (AMD EPYC).", "DD-RSH-CAM single point, with a search for lower states, in our DFT code (48 atoms): 524 s on 8 vCPUs (Intel Xeon).", "DD-RSH-CAM relaxation, with a search for lower states, in our DFT code, 3 runs (48 to 49 atoms): 177 to 1,424 s each on 8 vCPUs (Intel Xeon).", "DD-RSH-CAM band edges of the host in our DFT code, 2 runs (8 atoms): 10 to 13 s each on 16 vCPUs (AMD EPYC).", "DD-RSH-CAM relaxation of the host's own cell in our DFT code (8 atoms): 29 s on 8 vCPUs (Intel Xeon).", "HSE06 single point of a reference in our DFT code (1 atoms): 5 s on 8 vCPUs (AMD EPYC).", "r²SCAN single point, with a search for lower states, in our DFT code, 2 runs (48 to 49 atoms): 27 to 76 s each on 8 vCPUs (AMD EPYC, Intel Xeon).", "r²SCAN single point of a reference in our DFT code (1 atoms): 6 s on 8 vCPUs (Intel Xeon)."]}